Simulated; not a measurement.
{"formula": "Ca2YAgS4", "space_group": "P2/m", "property": "band gap", "method": {"name": "HSE06, without phonons or spin–orbit coupling, but for the values that name the coupling", "program": "dft", "known_error": "In our tests on 80 compounds of Cu or Ag, HSE06 missed the measured gap by 0.35 eV on average, and was usually too narrow."}, "notes": ["HSE06's band edges were sought on its k-mesh, at points where the ground state's bands lie at or near their edges, and where its own levels pointed to a narrower gap. So a place that symmetry doesn't fix is usually taken from those bands, and is only rough.", "Coordinates of k are in the reciprocal axes of the conventional cell."], "values": {"band_gap_eV": 1.96, "gap_type": "indirect", "valence_top_at": "zone-boundary point k = (0, 0, 0.5)", "conduction_bottom_at": "Γ", "least_direct_gap_eV": 2.43, "least_direct_gap_at": "near k = (0.18, 0.03, −0.09)", "band_gap_with_spin_orbit_eV": 1.95}, "structure": {"cell": {"a": 6.87, "b": 4.003, "c": 6.863, "beta": 109.38}, "sites": [["Ag", "1a", 0, 0, 0], ["Ca", "1e", 0.5, 0.5, 0], ["Ca", "1g", 0.5, 0, 0.5], ["Y", "1f", 0, 0.5, 0.5], ["S", "2m", 0.2446, 0, 0.7402], ["S", "2n", 0.2463, 0.5, 0.2568]], "relaxed_in": "r²SCAN", "starting_structure": "a calculated one from the Alexandria database"}, "ground_state": {"method": "r²SCAN", "program": "dft", "energy_above_hull_meV_per_atom": 47, "band_gap_eV": 1.29, "magnetic_order": "none"}, "notes_on_the_results": {"notes": ["The gap with spin–orbit coupling is HSE06's, less the 0.01 eV that the coupling takes from the gap in r²SCAN on this structure."]}, "run_times": {"this_property": ["HSE06 single point with band energies (8 atoms, 80 k-points, bands at 8 k-points): 22 s on 16 vCPUs (AMD EPYC).", "r²SCAN+SOC single point with band energies (8 atoms, 54 k-points, with a search for the band edges over many further k-points): 10 s on 16 vCPUs (AMD EPYC).", "Together these used 8.5 vCPU-minutes.", "Of these, the runs added for a study of the band edges with spin–orbit coupling (methods run: r²SCAN+SOC) used 2.7 vCPU-minutes.", "A calculation may also rest on runs that weren't added for it."]}}